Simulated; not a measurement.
{"material": "amorphous Si₇₂Y₂₁Al₇ oxynitride with 50% N", "nominal_atomic_percent": {"Al": 2.81, "N": 29.9, "O": 29.9, "Si": 28.94, "Y": 8.44}, "how_its_cells_were_made": "The learned potential PET-MAD-S 1.6 cooled 6 melts of about 97 atoms (starting temperature 3900 to 4200 K) at 85 to 91 K/ps, with its pressure corrected to DFT's, to 45% of their starting temperature, and then to 300 K in a few ps. VASP, in r²SCAN+rVV10 without spin, then relaxed each glass's atoms and volume at 0 K. Springs kept the hot anions from pairing. So fast a quench leaves more disorder than a real glass has, and the composition may really crystallise or unmix.", "cell": "Number 1 of 6. One cell's values scatter about the glass's.", "atoms_in_the_cell": {"Al": 3, "N": 29, "O": 29, "Si": 28, "Y": 8}, "structure": {"method": "A learned potential's quench, last relaxed in r²SCAN+rVV10 by our DFT code.", "cubic_cell_side_angstrom": 10.552, "positions_angstrom": {"Al": [[0.27, 7.84, 10.3], [0.06, 7.39, 6.92], [5.56, 8.65, 6.28]], "N": [[4.55, 4.48, 3.04], [9.98, 7.37, 3.67], [6.79, 10.32, 3.38], [2.18, 10.34, 9.48], [3.73, 9.09, 6.84], [10.18, 9.52, 10.15], [6.83, 6.02, 9.87], [4.32, 1.82, 7.44], [0.68, 1.33, 0.77], [9.07, 3.56, 5.04], [0.3, 0.44, 7.6], [5.61, 0.13, 6.02], [7.07, 4.51, 1.61], [2.21, 3.17, 2.29], [6.32, 2.79, 5.52], [2.05, 7.87, 0.3], [0.85, 8.05, 8.39], [8.7, 1.12, 9.78], [4.36, 9.23, 4.08], [7.28, 1.81, 7.86], [7.76, 2.38, 3.09], [0.93, 2.9, 6.13], [0.1, 6.34, 0.86], [4.34, 8.52, 9.96], [10.28, 8.9, 5.76], [8.44, 9.79, 7.56], [3.35, 10.24, 1.45], [6.38, 7.92, 7.98], [9.17, 0.99, 5.32]], "O": [[2.66, 0.58, 5.53], [5.35, 3.68, 10.29], [3.31, 2.13, 10.51], [8.33, 7.24, 1.62], [0.69, 9.67, 3.39], [7.28, 8.3, 5.59], [6.24, 0.99, 1.13], [1.61, 2.37, 8.86], [8.02, 3.78, 9.77], [2.53, 4.87, 7.28], [5.8, 6.79, 1.81], [9.79, 3.01, 8.1], [2.33, 5.92, 2.36], [0.37, 5.78, 6.12], [9.15, 5.14, 3.0], [2.04, 7.77, 4.85], [6.22, 10.34, 9.04], [6.89, 5.44, 6.91], [9.79, 3.3, 1.52], [0.34, 1.96, 3.51], [4.75, 5.62, 8.21], [4.57, 7.09, 5.62], [4.59, 1.3, 3.54], [6.83, 8.56, 0.14], [2.54, 5.38, 10.19], [8.83, 0.21, 1.78], [6.66, 5.58, 4.11], [8.92, 7.03, 7.26], [2.47, 4.67, 4.7]], "Si": [[5.83, 8.84, 9.39], [1.52, 4.57, 6.07], [5.36, 0.09, 4.3], [0.65, 2.59, 1.98], [9.69, 6.52, 2.24], [5.94, 5.34, 2.68], [5.91, 1.75, 6.79], [9.75, 0.4, 0.38], [7.68, 0.34, 8.63], [3.81, 0.34, 6.63], [8.47, 3.78, 2.35], [0.55, 2.16, 7.64], [3.51, 8.33, 5.26], [1.86, 6.26, 0.84], [7.03, 7.03, 0.68], [7.9, 8.26, 7.12], [8.45, 2.55, 8.86], [2.96, 9.31, 0.12], [7.36, 0.93, 2.26], [6.27, 6.15, 8.22], [0.63, 8.38, 4.34], [9.71, 10.37, 6.5], [1.98, 1.33, 10.16], [6.75, 4.41, 10.49], [0.73, 9.75, 8.78], [10.27, 2.38, 4.98], [2.84, 4.53, 3.07], [7.82, 2.45, 4.85]], "Y": [[5.2, 9.25, 1.86], [5.06, 4.83, 5.53], [4.61, 2.44, 1.61], [3.03, 7.08, 8.67], [8.79, 9.42, 3.81], [2.41, 0.51, 3.38], [8.6, 5.7, 5.27], [3.59, 3.64, 8.89]]}}, "density": {"method": "The volume that VASP's r²SCAN+rVV10 gave after the learned potential's quench.", "known_error": "It was 4% from the measured density (root mean square) in 45 oxide glasses and dense films.", "g_per_cm3": 3.46}, "thermal_conductivity": {"method": "Calculated by the harmonic theory of Allen and Feldman, in r²SCAN+rVV10 without spin, by our plane-wave PAW DFT code. That relaxed the cell's atoms again at its volume, to 0.003 eV/Å, and found its force constants by perturbation theory, at 500 eV and Γ. They were interpolated to 4×4×4 wavevectors, with the long-ranged forces of the Born charges. A mode's diffusivity sums its couplings to the others by the heat flux, and we gave that sum's delta function a Gaussian's standard deviation of 1.6 meV, which is four spacings of the lower half of the modes. The modes have Bose–Einstein statistics, and the structure is frozen at every temperature. Anharmonicity, the long free paths of sound waves, any electrons' heat and a film's interfaces are left out.", "known_error": "It usually reads low, and it failed its check on films. For about 55 bulk oxide glasses at room temperature, it gave a median 0.8 of the measured value, and 0.65 to 1.1 for eight in ten. About a quarter of those were measured as diffusivities, which we multiplied by our own heat capacities. For 19 oxide and nitride films the median was 0.8 too, but that range was 0.5 to 1.6, and it predicted the changes between one laboratory's films no better than assuming none. In–Zn and In–Ga–Zn oxides read 0.45 to 0.75, and no oxide of Hf or Zr could be checked. Other temperatures are nearly unchecked, and the cold values can be much lower still, as Si₃N₄'s was at 100 K.", "at_300_k_w_per_m_k": 0.964, "along_x_y_and_z_at_300_k_w_per_m_k": [1.01, 0.876, 1.01], "by_temperature_w_per_m_k": {"100 K": 0.413, "150 K": 0.616, "200 K": 0.767, "250 K": 0.879, "300 K": 0.964, "400 K": 1.08, "500 K": 1.15, "600 K": 1.19}}, "dielectric_response": {"method": "Perturbation theory in r²SCAN+rVV10 by our DFT code, on a shifted 2×2×2 mesh, with the ions' part from the harmonic modes at Γ. One soft mode can dominate that part in a cell.", "known_error": "These weren't themselves checked against measurements. In 356 oxide cells both constants were a median 2% above those of a method in VASP, whose static constant erred by about 25% against measured oxides. That one was 1.6 to 1.8 times too high for five of nine films with much La or Zr, and only 0.4 to 0.6 of the four highest measured constants, those of Nb₂O₅, SrTa₂O₆, LaLuO₃ and a bismuth borate.", "electronic_dielectric_constant": 3.58, "static_dielectric_constant": 10.3, "mean_born_charges_e": {"Al": 2.66, "N": -2.37, "O": -2.03, "Si": 3.21, "Y": 3.72}}, "run_times": ["r²SCAN+rVV10 relaxation, perturbation theory with a field and Allen–Feldman sums in our DFT code (97 atoms): 369 s on 16 vCPUs (AMD EPYC)."]}